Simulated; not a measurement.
{"formula": "Zn3PBr2Cl", "space_group": "Pm", "property": "relaxed structure and formation energy", "method": {"name": "r²SCAN+rVV10", "program": "dft"}, "notes": ["A learned potential took the relaxation's first steps, and DFT finished it. No distortion of lower symmetry was looked for, except any that an order of spins or orbitals brings, so the crystal may be unstable against one.", "The hull is built from a list of measured and predicted phases of these elements, in the same method. Most of those were relaxed by a learned potential and then loosely by DFT, which in a few left the potential's cell as it was.", "A label such as Zn1 counts that element's sites, in the structure's order.", "Our list of phases has no other structure of this formula, so none was compared.", "The gap in r²SCAN+rVV10 is typically 20 to 30% too narrow, by our tests."], "values": {"formation_energy_eV_per_atom": -0.839, "energy_above_hull_meV_per_atom": 0, "cohesive_energy_eV_per_atom": 2.68, "band_gap_eV": 2.22, "gap_is_direct": true, "least_direct_gap_eV": 2.22, "density_g_per_cm3": 3.99, "volume_Å3_per_atom": 25.09, "magnetic_order": "none", "dimensions_of_bonding": 3, "is_polar": true, "nearest_neighbours_Å": {"Zn–P": 2.26, "Zn–Cl": 2.29, "Zn–Br": 2.54}, "neighbours": {"Zn1 and Zn2": "1 P at 2.26 to 2.27 Å, 1 Cl at 2.29 to 2.30 Å and 2 Br at 2.54 to 2.57 Å [ZnPClBr₂ tetrahedron, angles 102 to 122°]", "Zn3": "2 P at 2.26 Å (123° apart) and 2 Br at 2.58 and 2.59 Å [ZnP₂Br₂ tetrahedron, angles 100 to 123°]", "P": "4 Zn (3 at 2.26 and 1 at 2.27 Å)", "Br1 and Br2": "3 Zn at 2.54 to 2.59 Å", "Cl": "2 Zn at 2.29 and 2.30 Å (109° apart)"}, "shortest_distances_of_other_pairs_Å": {"Zn–Zn": 3.55}, "lowest_mixture_of_other_formulas": [{"formula": "Zn3PBr3", "space_group": "Pm", "share_of_atoms": 0.667, "formation_energy_eV_per_atom": -0.755, "structure_is_from": "the Materials Project"}, {"formula": "ZnCl2", "space_group": "P4_2/nmc", "share_of_atoms": 0.214, "formation_energy_eV_per_atom": -1.424, "structure_is_from": "the Materials Project"}, {"formula": "Zn3P2", "space_group": "P4_2/nmc", "share_of_atoms": 0.119, "formation_energy_eV_per_atom": -0.256, "structure_is_from": "the Materials Project"}], "energy_above_that_mixture_meV_per_atom": 0}, "structure": {"cell": {"a": 6.469, "b": 3.983, "c": 6.819, "beta": 91.1}, "sites": [["Zn", "1a", 0, 0, 0], ["Zn", "1a", 0.4886, 0, 0.737], ["Zn", "1b", 0.0393, 0.5, 0.5706], ["P", "1a", 0.1397, 0, 0.6987], ["Br", "1b", 0.1242, 0.5, 0.2018], ["Br", "1b", 0.639, 0.5, 0.5498], ["Cl", "1a", 0.6482, 0, 0.04]], "relaxed_in": "r²SCAN+rVV10", "before_relaxation": {"source": "a calculated one, made by putting other elements into a structure from the Materials Project or the Crystallography Open Database and relaxing it with the learned potential PET-OMat", "space_group": "Pm", "cell": {"a": 6.637, "b": 4.071, "c": 7.001, "beta": 90.7}, "sites": [["Zn", "1a", 0, 0, 0], ["Zn", "1a", 0.4862, 0, 0.7378], ["Zn", "1b", 0.042, 0.5, 0.5801], ["P", "1a", 0.1412, 0, 0.7023], ["Br", "1b", 0.1078, 0.5, 0.2058], ["Br", "1b", 0.6421, 0.5, 0.5592], ["Cl", "1a", 0.6505, 0, 0.0313]]}}, "notes_on_the_results": {"notes": ["Through their 1 P, 2 Br and 1 Cl, Zn1 and Zn2 each share corners with 8 Zn (Zn–P/Cl/Br–Zn 102 to 117°). Through its 2 P and 2 Br, Zn3 shares corners with 10 Zn (Zn–P/Br–Zn 104 to 123°).", "The formation energy is relative to hcp Zn, black P (measured enthalpies usually start from red P or else from white P, which lies higher), solid Br₂ and Cl₂ molecules.", "No moments survive from a start with parallel spins.", "The band gap is direct, at Γ."], "on_the_method": {"known_error": "On compounds with a large volume per atom in our tests, it missed measured formation enthalpies by 0.06 eV per atom and volumes by 1.7% on average. Its competing phases and elements may have used any of our builds. Put on one zero, their energies agreed within 0.13 meV per atom in nine of ten, but about one magnetic run in fifty ended in another state."}}, "run_times": {"relaxation_and_ground_state": ["The learned potential PET-MAD, first guess at the structure, which DFT may not use (7 atoms): 11 s on 4 vCPUs (Intel Xeon).", "r²SCAN+rVV10 single point, 2 runs (7 atoms): 12 s (48 k-points, spin-polarised) and 13 s (216 k-points) on 4 vCPUs (AMD EPYC).", "r²SCAN+rVV10 relaxation (7 atoms, 48 k-points, 5 steps): 17 s on 4 vCPUs (Intel Xeon).", "r²SCAN+rVV10 single point with band energies, 2 runs (7 atoms, 48 k-points): 8 s (bands at 5 k-points) and 14 s (bands at 113 k-points) on 4 vCPUs.", "Together these used 5.0 vCPU-minutes."]}}